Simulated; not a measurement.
{"formula": "LaZn2Al2", "space_group": "I4/mmm", "property": "electric field gradients and quadrupole couplings", "method": {"name": "r²SCAN", "program": "dft", "known_error": "In our tests on 74 crystals, 83 quadrupole couplings of various elements lay typically 10% from the measured ones, and within 25% four times in five, though small ones can be far off."}, "notes": ["The gradients are for atoms at rest. Vzz is the tensor's principal value of largest size. A coupling is the size of eQVzz/h, for the isotope's tabulated quadrupole moment Q (Stone, IAEA, INDC(NDS)-0833, 2021).", "The remaining notes are on the crystal's structure and ground state.", "A crystal with this formula and space group has been made, but this one began from another, predicted structure, and needn't have the same arrangement of atoms."], "caution": "Some of these results are doubtful; see the notes after them.", "values": {"sites": {"La": {"Vzz_1e21_V_per_m2": 4.5, "asymmetry": 0.0, "isotope": "139La", "quadrupole_coupling_size_MHz": 22.4, "highest_NQR_line_MHz": 4.8}, "Zn": {"Vzz_1e21_V_per_m2": -3.75, "asymmetry": 0.0, "isotope": "67Zn", "quadrupole_coupling_size_MHz": 11.1, "highest_NQR_line_MHz": 3.32}, "Al": {"Vzz_1e21_V_per_m2": 0.21, "asymmetry": 0.0, "Vzz_axis": "along c (towards a neighbouring Al)", "isotope": "27Al", "quadrupole_coupling_size_MHz": 0.758, "highest_NQR_line_MHz": 0.227}}}, "structure": {"cell": {"a": 4.341, "c": 10.674}, "sites": [["La", "2a", 0, 0, 0], ["Zn", "4d", 0, 0.5, 0.25], ["Al", "4e", 0, 0, 0.3787]], "relaxed_in": "r²SCAN", "starting_structure": "a calculated one from the Alexandria database"}, "ground_state": {"method": "r²SCAN", "program": "dft", "energy_above_hull_meV_per_atom": 53, "magnetic_order": "none"}, "notes_on_the_results": {"notes": ["At Al, a coarser mesh of k-points changes the gradient by 8%.", "By Löwdin's projections, Al's p orbital along the axis of Vzz holds 0.90 electrons, and the two across it 0.97 each on average. These counts move charge from anions to cations, so they compare only between sites with like neighbours, and to about 0.03 electron. In our tests an imbalance of under 0.2 electron followed the gradient poorly.", "At La and Zn, a coarser mesh of k-points may change the gradient by up to a quarter, or by 0.04 × 10²¹ V/m² where it is small.", "The remaining notes are on the crystal's structure and ground state.", "The crystal lies 53 meV per atom above another structure of this formula, a measured one (COD 1523892) in space group I4/mmm too but with its atoms arranged differently."]}, "run_times": {"this_property": ["r²SCAN single point with electric field gradients, 2 runs (5 atoms): 11 s (1,944 k-points) and 18 s (4,000 k-points) on 4 vCPUs (AMD EPYC).", "r²SCAN single point (5 atoms, 864 k-points): 8 s on 4 vCPUs (AMD EPYC).", "Together these used 2.5 vCPU-minutes."]}}